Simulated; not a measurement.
{"formula": "FeTe", "space_group": "Cmme", "property": "Raman spectrum", "method": {"name": "harmonic modes at Γ, from force constants by displacements in r²SCAN+rVV10", "program": "The DFT code, with our own scripts for the modes and their symmetries", "known_error": "In our tests on 11 magnets with a gap, ten of them with a U, half of 62 measured Raman lines were met within 1.2%, and nine in ten within 3.8%."}, "notes": ["Only a few kinds of bond are examined in naming a mode's motion, so it may also stretch others.", "Scattering by magnons is left out.", "The values leave out spin–orbit coupling.", "The remaining notes are on the crystal's structure and ground state.", "In square sheets of Fe in tetrahedra, r²SCAN gives moments that are too large, and often a gap. Real crystals with such sheets are mostly metals, with smaller moments or, as in FeSe and LiFeAs, no magnetic order.", "r²SCAN+rVV10 can choose the wrong magnetic order, or give one to a crystal that really has none."], "caution": "The crystal's structure or ground state is in some doubt; see the notes after the results.", "values": {"lines_allowed_by_symmetry": 6, "strongest_line_cm-1": null, "strongest_line_percent_of_area": null, "strongest_line_efficiency_1e-9_per_cm_per_sr": null, "total_efficiency_1e-9_per_cm_per_sr": null, "lines": [{"frequency_cm-1": 82, "symmetry": "B3g", "kinetic_energy_and_motion": "Te 81%, Fe 19%"}, {"frequency_cm-1": 82, "symmetry": "B2g", "kinetic_energy_and_motion": "Te 82%, Fe 18%"}, {"frequency_cm-1": 145, "symmetry": "Ag", "kinetic_energy_and_motion": "Te 100%"}, {"frequency_cm-1": 186, "symmetry": "B1g", "kinetic_energy_and_motion": "Fe 100%; stretches Fe–Te"}, {"frequency_cm-1": 218, "symmetry": "B3g", "kinetic_energy_and_motion": "Fe 81%, Te 19%; stretches Fe–Te"}, {"frequency_cm-1": 222, "symmetry": "B2g", "kinetic_energy_and_motion": "Fe 82%, Te 18%; stretches Fe–Te"}], "optical_modes_by_where_symmetry_allows_them": {"Raman": "Ag + B1g + 2B2g + 2B3g", "infrared": "B1u + B2u + B3u"}}, "structure": {"cell": {"a": 5.499, "b": 5.883, "c": 6.217}, "sites": [["Fe", "4a", 0.25, 0, 0], ["Te", "4g", 0, 0.25, 0.2675]], "relaxed_in": "r²SCAN+rVV10", "starting_structure": "a calculated one from the Materials Project"}, "ground_state": {"method": "r²SCAN+rVV10", "program": "dft", "energy_above_hull_meV_per_atom": 0, "magnetic_order": "antiferromagnetic"}, "notes_on_the_results": {"notes": ["The lines' areas aren't calculated. The DFT code gives a magnet's only in a GGA, and in PBEsol without a U this one has no gap, or almost none.", "A separate calculation of its harmonic spectrum, by frozen waves, found no imaginary mode at its own wavevectors.", "The remaining notes are on the crystal's structure and ground state.", "The crystal's relaxation began in space group P4/nmm with 4 atoms in the primitive cell, and didn't keep that symmetry.", "Only estimates put some other structures of this formula higher, so one may still be lower. They rest partly on a stored DFT result in the DFT code's r²SCAN, shifted by a fit to the scale of the DFT code's r²SCAN+rVV10, and partly on a structure that a learned potential relaxed, and DFT didn't."]}, "run_times": {"this_property": ["r²SCAN+rVV10 finite-difference Γ-point phonons with their ground state (8 atoms, 200 k-points, spin-polarised): 1.8 min on 16 vCPUs (AMD EPYC).", "PBEsol single point (8 atoms, 48 k-points, spin-polarised): 7 s on 4 vCPUs (AMD EPYC).", "Together these used 30 vCPU-minutes."]}}